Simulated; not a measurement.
{"formula": "NbPtAuZn", "space_group": "P4mm", "property": "relaxed structure and formation energy", "method": {"name": "r²SCAN", "program": "dft", "known_error": "On alloys and other crystals with few anions or none in our tests, it missed measured formation enthalpies by 0.05 eV per atom and volumes by 1.5% on average. Its competing phases and elements may have used any of our builds. Put on one zero, their energies agreed within 0.13 meV per atom in nine of ten, but about one magnetic run in fifty ended in another state."}, "notes": ["A learned potential took the relaxation's first steps, and DFT finished it. No distortion of lower symmetry was looked for, except any that an order of spins or orbitals brings, so the crystal may be unstable against one.", "The values with spin–orbit coupling rest on a further run, with no atom moved. All the others leave it out.", "The hull is built from a list of measured and predicted phases of these elements, in the same method. Most of those were relaxed by a learned potential and then loosely by DFT, which in a few left the potential's cell as it was.", "In our tests the cohesive energies of 22 transition metals missed by 0.4 eV per atom on average, and a compound carries its elements' errors in proportion.", "The states at the Fermi level are averaged over about 0.1 eV.", "The formation energy is relative to bcc Nb, fcc Pt, fcc Au and hcp Zn.", "Our list of phases has no other structure of this formula, so none was compared."], "values": {"formation_energy_eV_per_atom": -0.44, "energy_above_hull_meV_per_atom": 31, "cohesive_energy_eV_per_atom": 4.69, "band_gap_eV": 0.0, "states_at_fermi_level_per_eV_per_atom": 0.49, "unenhanced_sommerfeld_coefficient_mJ_per_K2_per_mol_of_atoms": 1.15, "density_g_per_cm3": 14.43, "volume_Å3_per_atom": 15.83, "magnetic_order": "none", "formation_energy_with_spin_orbit_eV_per_atom": -0.44, "band_gap_with_spin_orbit_eV": 0.0, "states_at_fermi_level_with_spin_orbit_per_eV_per_atom": 0.5, "dimensions_of_bonding": 3, "is_polar": true, "nearest_neighbours_Å": {"Pt–Zn": 2.67, "Au–Zn": 2.77, "Nb–Pt": 2.81}, "neighbours": {"Nb": "4 Pt at 2.81 Å, 4 Nb at 2.88 Å and 4 Au at 2.92 Å [cuboctahedron]", "Pt": "4 Zn at 2.67 Å, 4 Nb at 2.81 Å and 4 Pt at 2.88 Å [cuboctahedron]", "Au": "4 Zn at 2.77 Å, 4 Au at 2.88 Å and 4 Nb at 2.92 Å [cuboctahedron]", "Zn": "4 Pt at 2.67 Å, 4 Au at 2.77 Å and 4 Zn at 2.88 Å [cuboctahedron]"}, "shortest_distances_of_other_pairs_Å": {"Pt–Au": 3.61, "Nb–Zn": 3.68}, "lowest_mixture_of_other_formulas": [{"formula": "NbPt", "space_group": "P4/mmm", "share_of_atoms": 0.5, "formation_energy_eV_per_atom": -0.71, "structure_is_by_analogy": true}, {"formula": "AuZn", "space_group": "P2_13", "share_of_atoms": 0.5, "formation_energy_eV_per_atom": -0.232, "structure_is_by_analogy": true}], "energy_above_that_mixture_meV_per_atom": 31}, "structure": {"cell": {"a": 2.878, "c": 7.645}, "sites": [["Nb", "1a", 0, 0, 0], ["Pt", "1b", 0.5, 0.5, 0.254], ["Au", "1b", 0.5, 0.5, 0.7258], ["Zn", "1a", 0, 0, 0.4808]], "relaxed_in": "r²SCAN", "before_relaxation": {"source": "a calculated one from the Alexandria database", "space_group": "P4mm", "cell": {"a": 2.916, "c": 7.675}, "sites": [["Nb", "1a", 0, 0, 0], ["Pt", "1b", 0.5, 0.5, 0.2506], ["Au", "1b", 0.5, 0.5, 0.7281], ["Zn", "1a", 0, 0, 0.4811]]}}, "notes_on_the_results": {"notes": ["The AuZn in the mixture lies 10 meV per atom below a measured form, which is in space group Pm-3m (COD 1510322).", "No lower state came from starting with parallel or opposed spins."]}, "run_times": {"relaxation_and_ground_state": ["The learned potential PET-MAD, first guess at the structure, which DFT may not use (4 atoms): 13 s on 4 vCPUs (Intel Xeon).", "r²SCAN single point, 10 runs: from 7 s (4 atoms, 128 k-points, spin-polarised) to 22 s (8 atoms, 288 k-points, spin-polarised, light settings) on 4 vCPUs (AMD EPYC), summing to 1.9 min.", "r²SCAN relaxation (4 atoms, 588 k-points, 6 steps): 14 s on 4 vCPUs (AMD EPYC).", "r²SCAN relaxation (4 atoms, 3,072 k-points, 6 steps): 13 s on 16 vCPUs (AMD EPYC).", "r²SCAN single point with band energies (4 atoms, 726 k-points, bands at 288 k-points): 10 s on 4 vCPUs (AMD EPYC).", "r²SCAN single point with density of states (4 atoms, 2,250 k-points): 20 s on 4 vCPUs (AMD EPYC).", "r²SCAN+SOC single point with density of states (4 atoms, 2,250 k-points): 20 s on 16 vCPUs (AMD EPYC).", "Together these used 20 vCPU-minutes."]}}